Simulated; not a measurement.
{"formula": "Zr2TiIn", "space_group": "P4/mmm", "property": "relaxed structure and formation energy", "method": {"name": "r²SCAN", "program": "dft", "known_error": "On alloys and other crystals with few anions or none in our tests, it missed measured formation enthalpies by 0.05 eV per atom and volumes by 1.5% on average. Its competing phases and elements may have used any of our builds. Put on one zero, their energies agreed within 0.13 meV per atom in nine of ten, but about one magnetic run in fifty ended in another state."}, "notes": ["A learned potential took the relaxation's first steps, and DFT finished it. No distortion of lower symmetry was looked for, except any that an order of spins or orbitals brings, so the crystal may be unstable against one.", "The hull is built from a list of measured and predicted phases of these elements, in the same method. Most of those were relaxed by a learned potential and then loosely by DFT, which in a few left the potential's cell as it was.", "In our tests the cohesive energies of 22 transition metals missed by 0.4 eV per atom on average, and a compound carries its elements' errors in proportion.", "The states at the Fermi level are averaged over about 0.1 eV.", "The formation energy is relative to ω-Zr (lower in r²SCAN than its usual form), ω-Ti (lower in r²SCAN than its usual form) and tetragonal In.", "Our list of phases has no other structure of this formula, so none was compared.", "r²SCAN can give a metal moments that are too large, or that the real one lacks, and can choose the wrong order."], "caution": "Some of these results are doubtful; see the notes after them.", "values": {"formation_energy_eV_per_atom": -0.25, "energy_above_hull_meV_per_atom": 14, "cohesive_energy_eV_per_atom": 4.87, "band_gap_eV": 0.0, "states_at_fermi_level_per_eV_per_atom": 0.69, "unenhanced_sommerfeld_coefficient_mJ_per_K2_per_mol_of_atoms": 1.63, "density_g_per_cm3": 6.76, "volume_Å3_per_atom": 21.2, "magnetic_order": "antiferromagnetic", "kind_of_order_is_decided_in_this_method": true, "net_moment_μB_per_formula_unit": 0.0, "dimensions_of_bonding": 3, "is_polar": false, "nearest_neighbours_Å": {"Zr–In": 3.08, "Zr–Ti": 3.08}, "neighbours": {"Zr": "4 Ti at 3.08 Å, 4 In at 3.08 Å and 4 Zr at 3.15 Å [cuboctahedron]", "Ti": "8 Zr at 3.08 Å and 4 In at 3.15 Å [cuboctahedron]", "In": "8 Zr at 3.08 Å and 4 Ti at 3.15 Å [cuboctahedron]"}, "lowest_mixture_of_other_formulas": [{"formula": "Zr3In", "space_group": "Pm-3m", "share_of_atoms": 0.667, "formation_energy_eV_per_atom": -0.298, "structure_is_from": "the Materials Project"}, {"formula": "Ti3In", "space_group": "I4/mmm", "share_of_atoms": 0.333, "formation_energy_eV_per_atom": -0.197, "structure_is_from": "the Materials Project"}], "energy_above_that_mixture_meV_per_atom": 14}, "structure": {"cell": {"a": 4.46, "c": 4.263}, "sites": [["Zr", "2e", 0, 0.5, 0.5], ["Ti", "1a", 0, 0, 0], ["In", "1c", 0.5, 0.5, 0]], "relaxed_in": "r²SCAN", "before_relaxation": {"source": "a calculated one from the Alexandria database", "space_group": "P4/mmm", "cell": {"a": 4.391, "c": 4.353}, "sites": [["Zr", "2e", 0, 0.5, 0.5], ["Ti", "1a", 0, 0, 0], ["In", "1c", 0.5, 0.5, 0]]}}, "notes_on_the_results": {"notes": ["In its magnetic order, a distortion strains the crystal by up to 0.6%, which is averaged out in the structure that is given."]}, "run_times": {"relaxation_and_ground_state": ["The learned potential PET-MAD, first guess at the structure, which DFT may not use (4 atoms): 10 s on 4 vCPUs (AMD EPYC).", "r²SCAN single point, 23 runs: from 6 s (4 atoms, 360 k-points, light settings) to 19 s (8 atoms, 192 k-points, spin-polarised, light settings) on 4 vCPUs (AMD EPYC), summing to 4.6 min.", "r²SCAN single point (8 atoms, 1,296 k-points, spin-polarised): 27 s on 16 vCPUs (AMD EPYC).", "r²SCAN relaxation, 4 runs (4 atoms, 432 k-points, spin-polarised): from 26 s to 33 s (both of those: 5 steps) on 4 vCPUs (AMD EPYC), summing to 1.9 min.", "r²SCAN relaxation, 3 runs (5 steps): from 11 s (4 atoms, 2,592 k-points) to 19 s (8 atoms, 216 k-points, spin-polarised) on 16 vCPUs (AMD EPYC), summing to 42 s.", "r²SCAN single point with band energies (8 atoms, 1,296 k-points, bands at 246 k-points, spin-polarised): 40 s on 16 vCPUs (AMD EPYC).", "Together these used 56 vCPU-minutes."]}}